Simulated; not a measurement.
{"formula": "HfNb2B6", "space_group": "P6/mmm", "property": "plasma frequency and Fermi velocity", "method": {"name": "r²SCAN", "program": "The DFT code and BoltzTraP2 26.3.1", "known_error": "In our tests on 28 metals, its plasma frequencies missed the measured ones by 13% in the median and were mostly too high, most of all in the magnets Fe and FeSn, at 1.7 and 2.6 times the measured."}, "notes": ["BoltzTraP2 interpolated the bands from 462 irreducible k-points. The sums over the Fermi surface are at 300 K, without spin–orbit coupling. The plasma frequency is Drude's, unscreened. All electrons are taken to have one mean free path λ, which isn't calculated. Correlations that make electrons heavier are left out."], "structure": {"cell": {"a": 5.393, "c": 3.371}, "sites": [["Hf", "1a", 0, 0, 0], ["Nb", "2c", "1/3", "2/3", 0], ["B", "6k", 0.3345, 0, 0.5]], "relaxed_in": "r²SCAN", "starting_structure": "a calculated one from the Alexandria database"}, "values": {"plasma_frequency_eV": 6.84, "rms_fermi_velocity_1e5_m_per_s": 8.12, "resistivity_times_mean_free_path_1e-16_ohm_m2": 8.87, "lowest_plasma_frequency_eV": 6.82, "highest_plasma_frequency_eV": 6.88, "resistivity_times_mean_free_path_along_best_axis_1e-16_ohm_m2": 8.75, "resistivity_times_mean_free_path_along_worst_axis_1e-16_ohm_m2": 8.92}, "ground_state": {"method": "r²SCAN", "program": "dft", "energy_above_hull_meV_per_atom": 5, "magnetic_order": "none"}, "notes_on_the_results": {"notes": ["The plasma frequency is 6.82 eV in the ab plane and 6.88 along c, with a root mean square of 6.84. On their own k-mesh, these sums have 0.26 states per eV and atom at the Fermi level.", "The resistivity times λ is 8.92 × 10⁻¹⁶ Ω m² in the ab plane and 8.75 along c, with a harmonic mean of 8.87."]}, "run_times": {"this_property": ["r²SCAN single point with band energies, 2 runs (9 atoms, 768 k-points): 10 s (bands at 96 k-points) and 13 s (bands at 190 k-points) on 4 vCPUs (AMD EPYC).", "r²SCAN single point with band energies, 3 runs (9 atoms, 768 k-points): from 8 s to 9 s (both of those: bands at 320 k-points) on 16 vCPUs (AMD EPYC), summing to 25 s.", "BoltzTraP2, band interpolation and Boltzmann transport, 3 runs (9 atoms, 4 bands): from 9 s (96 irreducible k-points) to 13 s (190 irreducible k-points) on 4 vCPUs, summing to 33 s.", "Together these used 10 vCPU-minutes."]}}